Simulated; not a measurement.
{"formula": "Ni3Al", "space_group": "Pm-3m", "property": "the elastic constants, and the bulk, shear and Young's moduli", "method": {"name": "small strains, starting from the crystal as relaxed in AM05", "program": "VASP 6.6.1", "run_in": "AM05", "as_run": ["VASP strained the relaxed crystal, in AM05."], "in_general": "The cell is strained slightly along each independent direction, its atoms are relaxed, and the elastic constants are read from the stresses, in the ground state's own method and magnetic order. The moduli are Hill's means for a dense polycrystal at 0 K. They say how a perfect crystal gives at first, and nothing of when it yields or breaks. Our DFT code, VASP or ABINIT gives the forces and stresses, and our own scripts fit the constants to them. Outside our DFT code they also relax the atoms, and they correct VASP's stress for its cutoff."}, "notes": ["VASP strained the relaxed crystal, in AM05."], "structure": {"cell": {"a": 3.518}, "sites": [["Ni", "3c", 0, 0.5, 0.5], ["Al", "1a", 0, 0, 0]], "relaxed_in": "AM05", "starting_structure": "a calculated one from the Materials Project"}, "values": {"bulk_modulus_in_GPa": 207, "shear_modulus_in_GPa": 98, "Young's_modulus_in_GPa": 253}, "notes_on_the_results": {"notes": ["Elastic constants in GPa (atoms relaxed under strains of about 2%): C₁₁ = 276, C₁₂ = 172, C₄₄ = 149.", "A polycrystal, by Hill's mean: bulk modulus 207 GPa, shear modulus 97.6 GPa, Young's modulus 253 GPa, Poisson's ratio 0.30."]}, "run_times": {"this_calculation": ["The learned potential PET-OMat, finite-difference Hessian to precondition DFT's relaxation, 3 runs (4 atoms): 1 s each on 4 vCPUs (AMD EPYC), summing to 3 s.", "VASP, AM05 relaxation in a fixed cell for the elastic constants, 3 runs (4 atoms, 21×21×21 k-mesh, spin-polarised, 1 step): 81 s to 11 min each on 16 vCPUs, summing to 23 min.", "Together these used 6.1 vCPU-hours."]}}